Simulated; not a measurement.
{"formula": "Zr6NiBi2", "space_group": "P-62m", "property": "optical response and colour of a metal", "method": {"name": "r²SCAN", "program": "dft", "known_error": "In our tests on 21 metals, its reflectance near 633 nm missed the measured one by 4 percentage points in the median, but by 19 to 28 in copper, TiN and AuAl₂, and in an earlier test by 38 in VN."}, "notes": ["The spectrum is that of independent particles, without local fields or spin–orbit coupling. The free electrons' damping isn't calculated, but taken as 0.1 eV. The transitions between bands are smeared by 0.1 eV, and their lifetimes, which would smooth peaks and dips, are left out.", "A reflectance is a flat surface's at normal incidence, and the colour is that of its mirror reflection in daylight. They and ε are means over polarisations. The film is free-standing and has that mean ε, and the sunlight is AM1.5G. The sphere is far smaller than the wavelength, and a value for a range is a mean over photon energy.", "The lowest plasmon is taken as the first energy at which ε₁ rises through zero with an ε₂ under 2, or under 5 if that zero is sharp. The strongest peak of energy loss can lie far higher. Over 8 eV ε₁ often grazes zero, so the plasmon can be many eV wide, and another zero could have counted. Its energy hasn't been tested against measurement."], "structure": {"cell": {"a": 7.87, "c": 3.718}, "sites": [["Zr", "3f", 0.3957, 0, 0], ["Zr", "3g", 0.7646, 0, 0.5], ["Ni", "1a", 0, 0, 0], ["Bi", "2d", "1/3", "2/3", 0.5]], "relaxed_in": "r²SCAN", "starting_structure": "a calculated one from the Materials Project"}, "values": {"unscreened_plasma_energy_of_free_electrons_eV": 3.02, "least_unscreened_plasma_energy_over_polarisations_eV": 1.65, "polarisation_of_plasmon_and_onset": "along c", "lowest_plasmon_eV": 16.72, "interband_onset_eV": null, "reflectance_percent": {"450 nm": 45, "550 nm": 48, "633 nm": 52, "650 nm": 51}, "permittivity_at_633_nm": {"ε1": 3.9, "ε2": 20}, "interband_ε2": {"0.5 eV": 37, "0.75 eV": 34, "1 eV": 30, "1.25 eV": 32, "1.5 eV": 29, "2 eV": 20, "3 eV": 14, "5 eV": 10}, "colour_CIELAB": {"L*": 76, "a*": 1, "b*": 4, "C*": 5}, "sunlight_absorbed_by_an_opaque_piece_percent": 46, "daylight_through_a_10_nm_film_percent": 25, "width_of_hyperbolic_range_eV": 0.0, "absorption_of_a_small_sphere_in_water_um2_per_um3": {"400 to 700 nm": 14, "700 to 1350 nm": 4.7}, "mean_interband_ε2_from_800_to_2500_nm": 32}, "ground_state": {"method": "r²SCAN", "program": "dft", "energy_above_hull_meV_per_atom": 0, "magnetic_order": "none"}, "notes_on_the_results": {"notes": ["The free electrons' plasma energy is 3.02 eV (1.7 across c and 4.7 along c). The plasmon is given for light polarised along c, where the crystal conducts best. That polarisation's ε₁ first rises through zero at 0.91 eV, but with an ε₂ of 25 that is too damped to count as a plasmon. The lowest zero that is sharp, or has little loss, is the plasmon at 16.72 eV.", "Up to 8 eV, the mean ε₂ of the transitions between bands has a local peak of 38 at 0.5 eV. For light polarised along c, the ε₂ of the transitions between bands is already over 1 at 0.3 eV, the lowest energy that is looked at, so no onset is given. A clear window, in which it stays under 1 just above the plasmon, is looked for only where the plasmon lies under 5 eV.", "At 633 nm, by axis, ε is 6.9 + 20i across c and −2.1 + 20i along c. Depending on the polarisation, it reflects 50% across c and 56% along c, a contrast of 6 points.", "The absorption of a small sphere of it in water has no strong, clear peak between 0.5 and 5 eV, but rises to 51 μm² per μm³ by 5 eV. The sphere's plasmon needs ε₁ near −3.5 and a small ε₂.", "From 1.48 eV to 2.26 eV, ε₁ is negative for one polarisation and positive for another, and that is the widest of several such stretches. But to count as hyperbolic it has to be larger in size than ε₂ in both, and no such range is 0.05 eV wide. Within that stretch it comes nearest at 2.08 eV, where ε is 4.3 + 20i across c and −2.8 + 17i along c."]}, "run_times": {"this_property": ["r²SCAN single point with independent-particle optics (9 atoms, 432 k-points, 154 bands, k·p interpolation between the k-points): 1.7 min on 4 vCPUs (AMD EPYC)."]}}